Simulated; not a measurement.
{"formula": "Ba2MnReO6", "space_group": "Fm-3m", "property": "magnetic moments under pressure", "method": {"name": "r²SCAN+U (U = 1.7 eV on Mn), from cells of slightly less and more volume with the shape and atoms relaxed, at 0 K", "program": "dft", "known_error": "In our tests of r²SCAN on three strongly magnetic metals, the net moment's fall with pressure was within 12% of the measured one in two of them, but three times too small in YFe₂, and in 29 crystals whose d ln m/d ln V was 1 or more, another meta-GGA found no magnetic order in half, and typically differed by a factor of two in the rest."}, "notes": ["The values leave out spin–orbit coupling.", "The remaining notes are on the crystal's structure and ground state.", "The magnetic orders were compared without spin–orbit coupling, which is strong on Re, and can change which is lowest.", "r²SCAN+U can choose the wrong magnetic order, or give one to a crystal that really has none."], "caution": "The crystal's structure or ground state is in some doubt; see the notes after the results.", "structure": {"cell": {"a": 8.183}, "sites": [["Ba", "8c", 0.25, 0.25, 0.25], ["Mn", "4a", 0, 0, 0], ["Re", "4b", 0.5, 0.5, 0.5], ["O", "24e", 0.2652, 0, 0]], "relaxed_in": "r²SCAN+U (U = 1.7 eV on Mn)", "starting_structure": "a calculated one from the Materials Project"}, "values": {"log_moment_slope_with_log_volume": 0.24, "hydrostatic_bulk_modulus_GPa": 136}, "ground_state": {"method": "r²SCAN+U", "program": "dft", "energy_above_hull_meV_per_atom": 0, "magnetic_order": "ferrimagnetic"}, "notes_on_the_results": {"notes": ["With 2% less and more volume (steps of 0.02 in ln V), and the shape and atoms relaxed, in the same magnetic order, the pressure changes by +2.85 and −2.59 GPa, which is a bulk modulus of 136 GPa.", "The integral of the spin density's size, which is 0.56 μB per atom, changes by −0.50% when squeezed and by +0.48% when stretched, so d ln m/d ln V is 0.24. The net moment doesn't change.", "The remaining notes are on the crystal's structure and ground state.", "The crystal comes out as a metal with its U, which suits insulators: a U favours moments, and an order of charges or orbitals that would open a gap can be missed."]}, "run_times": {"this_property": ["r²SCAN+U relaxation in a fixed cell, 3 runs (10 atoms, 9×9×9 k-mesh, spin-polarised): from 7 s (2 steps) to 12 s (3 steps) on 16 vCPUs (AMD EPYC), summing to 31 s."]}}